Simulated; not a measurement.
{"formula": "CaIr2Al3", "space_group": "Cmcm", "property": "optical response and colour of a metal", "method": {"name": "r²SCAN", "program": "dft", "known_error": "In our tests on 21 metals, its reflectance near 633 nm missed the measured one by 4 percentage points in the median, but by 19 to 28 in copper, TiN and AuAl₂, and in an earlier test by 38 in VN."}, "notes": ["The spectrum is that of independent particles, without local fields or spin–orbit coupling. The free electrons' damping isn't calculated, but taken as 0.1 eV. The transitions between bands are smeared by 0.1 eV, and their lifetimes, which would smooth peaks and dips, are left out.", "A reflectance is a flat surface's at normal incidence, and the colour is that of its mirror reflection in daylight. They and ε are means over polarisations. The film is free-standing and has that mean ε, and the sunlight is AM1.5G. The sphere is far smaller than the wavelength, and a value for a range is a mean over photon energy.", "The lowest plasmon is taken as the first energy at which ε₁ rises through zero with an ε₂ under 2, or under 5 if that zero is sharp. The strongest peak of energy loss can lie far higher. Over 8 eV ε₁ often grazes zero, so the plasmon can be many eV wide, and another zero could have counted. Its energy hasn't been tested against measurement."], "structure": {"cell": {"a": 9.761, "b": 7.963, "c": 5.595}, "sites": [["Ca", "4c", 0, 0.1444, 0.25], ["Ir", "8e", 0.2897, 0, 0], ["Al", "4c", 0, 0.5396, 0.25], ["Al", "8g", 0.1925, 0.7731, 0.25]], "relaxed_in": "r²SCAN", "starting_structure": "a calculated one from the Alexandria database"}, "values": {"unscreened_plasma_energy_of_free_electrons_eV": 3.68, "least_unscreened_plasma_energy_over_polarisations_eV": 3.51, "polarisation_of_plasmon_and_onset": "along b", "lowest_plasmon_eV": 16.59, "interband_onset_eV": null, "reflectance_percent": {"450 nm": 40, "550 nm": 48, "633 nm": 59, "650 nm": 60}, "permittivity_at_633_nm": {"ε1": -6.3, "ε2": 10}, "interband_ε2": {"0.5 eV": 74, "0.75 eV": 64, "1 eV": 35, "1.25 eV": 21, "1.5 eV": 15, "2 eV": 9.6, "3 eV": 6.2, "5 eV": 8.5}, "plasmonic_quality_−ε1/ε2_at_633_nm": 0.63, "colour_CIELAB": {"L*": 76, "a*": 6, "b*": 11, "C*": 12}, "sunlight_absorbed_by_an_opaque_piece_percent": 40, "daylight_through_a_10_nm_film_percent": 45, "width_of_hyperbolic_range_eV": 0.0, "absorption_of_a_small_sphere_in_water_um2_per_um3": {"400 to 700 nm": 26, "700 to 1350 nm": 6.8}, "mean_interband_ε2_from_800_to_2500_nm": 39}, "ground_state": {"method": "r²SCAN", "program": "dft", "energy_above_hull_meV_per_atom": 50, "magnetic_order": "none"}, "notes_on_the_results": {"notes": ["The free electrons' plasma energy is 3.68 eV (3.5 along a, 4.0 along b and 3.5 along c). The plasmon is given for light polarised along b, where the crystal conducts best. That polarisation's ε₁ first rises through zero at 4.13 eV, but with an ε₂ of 5.3 that is too damped to count as a plasmon. The lowest zero that is sharp, or has little loss, is the plasmon at 16.59 eV.", "Up to 8 eV, the mean ε₂ of the transitions between bands has a local peak of 9.7 at 5.4 eV. For light polarised along b, the ε₂ of the transitions between bands is already over 1 at 0.3 eV, the lowest energy that is looked at, so no onset is given. A clear window, in which it stays under 1 just above the plasmon, is looked for only where the plasmon lies under 5 eV.", "At 633 nm, by axis, ε is −0.80 + 12i along a, −14 + 11i along b and −4.6 + 7.0i along c. Depending on the polarisation, it reflects 47% along a, 74% along b and 55% along c, a contrast of 27 points.", "The absorption of a small sphere of it in water has no strong, clear peak between 0.5 and 5 eV. The sphere's plasmon needs ε₁ near −3.5 and a small ε₂.", "From 2.28 eV to 4.12 eV, ε₁ is negative for one polarisation and positive for another, and that is the widest of several such stretches. But to count as hyperbolic it has to be larger in size than ε₂ in both, and no such range is 0.05 eV wide. Within that stretch it comes nearest at 2.58 eV, where ε is −0.17 + 14i along a, −4.3 + 6.0i along b and 2.6 + 3.7i along c."]}, "run_times": {"this_property": ["r²SCAN single point with independent-particle optics (12 atoms, 288 k-points, 144-point k-mesh for the optics, 149 bands, k·p interpolation between the k-points): 2.0 min on 4 vCPUs (AMD EPYC)."]}}